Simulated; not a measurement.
{"formula": "Ba2Cu2S3", "space_group": "C2/m", "property": "Seebeck coefficient against doping and temperature", "of": {"carriers": "holes"}, "method": {"name": "Boltzmann equation at a constant relaxation time, on r²SCAN's bands with spin–orbit coupling and without rVV10", "program": "The DFT code and BoltzTraP2 26.3.1", "known_error": "In our tests on 18 doped crystals with gaps under 1 eV in r²SCAN, it missed 76 measured coefficients by 24 μV/K in the median, and nine in ten by under 100."}, "notes": ["BoltzTraP2 interpolated the bands from 491 k-points that symmetry leaves distinct, and misses further points near the edges by about 1 meV.", "Each mass is that of one parabolic band with as many holes and the same conductivity or Seebeck coefficient. Those are of the holes alone, and count the undoped crystal's own among them.", "While one sign of carrier conducts, the coefficient depends on how the relaxation time changes with energy, and not on its length. The second set of values has scattering in proportion to the density of states, which in doped crystals missed measurements by more, nearly always falling short, and sometimes had the wrong sign.", "Doping only moves the Fermi level in the static crystal's bands, which is crude at 10²¹ per cm³. Phonon drag and polarons are left out, and whether the crystal can be so doped or so heated isn't calculated.", "The remaining notes are on the crystal's structure and ground state.", "r²SCAN+rVV10 puts Cu's and Ag's filled d levels too high, so such a compound's gap is typically 0.6 to 1.1 eV too narrow, and can close."], "caution": "Some of these results are doubtful; see the notes after them.", "structure": {"cell": {"a": 13.72, "b": 4.12, "c": 6.376, "beta": 99.47}, "sites": [["Ba", "4i", 0.3552, 0, 0.7706], ["Cu", "4i", 0.1124, 0, 0.7707], ["S", "2a", 0, 0, 0], ["S", "4i", 0.3255, 0, 0.2758]], "relaxed_in": "r²SCAN+rVV10", "starting_structure": "a calculated one from the Alexandria database"}, "values": {"net_doping_per_cm3": [1e+18, 1e+19, 1e+20, 1e+21], "seebeck_coefficient_microvolt_per_K": {"300 K": [576, 379, 197, 76], "600 K": [604, 488, 295, 132], "900 K": [-170, 368, 348, 167]}, "seebeck_coefficient_with_scattering_by_density_of_states_microvolt_per_K": {"300 K": [496, 302, 132, 23], "600 K": [307, 408, 222, 82], "900 K": [-399, -31, 277, 128]}, "seebeck_coefficient_by_axis_microvolt_per_K": {"best conducting": {"300 K": [590, 394, 213, 95], "600 K": [664, 516, 323, 154], "900 K": [37, 473, 375, 188]}, "second": {"300 K": [565, 369, 183, 36], "600 K": [592, 448, 253, 74], "900 K": [-497, 346, 291, 102]}, "third": {"300 K": [531, 334, 154, 64], "600 K": [97, 435, 253, 101], "900 K": [-145, -297, 281, 131]}}, "conductivity_over_relaxation_time_1e18_per_ohm_m_s": {"300 K": [0.021, 0.21, 2.0, 17], "600 K": [0.019, 0.18, 1.8, 16], "900 K": [0.16, 0.2, 1.6, 15]}, "conductivity_over_relaxation_time_by_axis_1e18_per_ohm_m_s": {"best conducting": {"300 K": [0.03, 0.3, 3.0, 33], "600 K": [0.034, 0.32, 3.2, 34], "900 K": [0.21, 0.38, 3.4, 34]}, "second": {"300 K": [0.028, 0.28, 2.6, 16], "600 K": [0.021, 0.2, 1.9, 13], "900 K": [0.14, 0.18, 1.4, 10]}, "third": {"300 K": [0.0036, 0.035, 0.29, 1.6], "600 K": [0.0034, 0.022, 0.2, 1.4], "900 K": [0.12, 0.054, 0.16, 1.2]}}, "undoped_seebeck_coefficient_microvolt_per_K": {"600 K": -348, "900 K": -251}, "undoped_seebeck_coefficient_with_scattering_by_density_of_states_microvolt_per_K": {"600 K": -577, "900 K": -409}, "undoped_seebeck_coefficient_by_axis_microvolt_per_K": {"best conducting": {"600 K": -164, "900 K": -70}, "second": {"600 K": -639, "900 K": -501}, "third": {"600 K": -271, "900 K": -219}}, "undoped_conductivity_over_relaxation_time_1e18_per_ohm_m_s": {"600 K": 0.01, "900 K": 0.17}, "undoped_conductivity_over_relaxation_time_by_axis_1e18_per_ohm_m_s": {"best conducting": {"600 K": 0.012, "900 K": 0.21}, "second": {"600 K": 0.0098, "900 K": 0.17}, "third": {"600 K": 0.0083, "900 K": 0.13}}, "undoped_carriers_of_each_sign_per_cm3": {"600 K": 1.3e+17, "900 K": 2.3e+18}, "fermi_level_below_the_valence_band_top_eV": {"300 K": [-0.1, -0.04, 0.03, 0.16], "600 K": [-0.27, -0.15, -0.03, 0.14], "900 K": [-0.39, -0.29, -0.11, 0.11]}, "conductivity_mass_in_electron_masses": {"300 K": [1.4, 1.4, 1.4, 1.7], "600 K": [1.5, 1.6, 1.6, 1.8], "900 K": [1.7, 1.7, 1.7, 1.8]}, "seebeck_mass_in_electron_masses": {"300 K": [1.9, 1.9, 2.0, 2.6], "600 K": [2.2, 2.2, 2.3, 2.5], "900 K": [2.3, 2.3, 2.3, 2.4]}, "highest_power_factor_over_relaxation_time_1e10_W_per_m_K2_s": {"300 K": 9.6, "600 K": 28, "900 K": 43}, "doping_at_that_power_factor_per_cm3": {"300 K": 1e+21, "600 K": 1e+21, "900 K": 1e+21}, "seebeck_coefficient_at_that_power_factor_microvolt_per_K": {"300 K": 76, "600 K": 132, "900 K": 167}, "with_a_coefficient_of_at_least_100_microvolt_per_K": {"highest_power_factor_over_relaxation_time_1e10_W_per_m_K2_s": {"300 K": 8.8}, "doping_at_that_power_factor_per_cm3": {"300 K": 3e+20}, "seebeck_coefficient_at_that_power_factor_microvolt_per_K": {"300 K": 126}}, "gap_of_these_bands_eV": 0.68}, "ground_state": {"method": "r²SCAN+rVV10", "program": "dft", "energy_above_hull_meV_per_atom": 83, "magnetic_order": "none"}, "notes_on_the_results": {"notes": ["The undoped crystal's own electrons and holes change the coefficient by 10 μV/K or more up to 10¹⁸ per cm³ at 600 K and up to 10¹⁹ at 900 K, and the second set's often at heavier doping and lower temperature too. Those values, of which some even have their sign reversed, hang on the gap, and on giving electrons and holes the same relaxation time. r²SCAN usually makes a gap too narrow. HSE06 gives these bands a gap of 1.49 eV.", "The bands have a gap of 0.68 eV, against a gap of 0.70 eV without spin–orbit coupling.", "Within 0.3 eV of their top, the valence bands have maxima at the zone-boundary point k = (0, 0, 0.5) (one valley) and at the zone-boundary point k = (0, 0, 0.5) (one valley, 0.14 eV lower). Here k is in the reciprocal axes of the conventional cell. Valleys with a barrier of under 15 meV between them count as one.", "The undoped values hang on the gap, and the coefficient above all on the assumption that electrons and holes have the same relaxation time. At 300 K the gap is too wide for the sums to give them.", "The values without an axis are for grains of all orientations side by side. In so low a symmetry the axes are the conductivity's principal ones, which are found anew at each doping and temperature. It can conduct under 5% as well along the third as it does at best, so the coefficient there is of little use, and a few carriers of the other sign can set it.", "The highest power factor is sought among the dopings of 10¹⁷ to 10²¹ per cm³ that give the coefficient the carriers' own sign, and leave the Fermi level within 0.5 eV of the gap. At 300, 600 and 900 K it is still rising at one of those limits. At 300 K its coefficient is under 100 μV/K in size, so the carriers' own conduction of heat would leave a poor thermoelectric."]}, "run_times": {"this_property": ["r²SCAN single point, 2 runs (7 atoms): 9 s (72 k-points) and 14 s (225 k-points) on 4 vCPUs (AMD EPYC).", "r²SCAN single point with band energies (7 atoms, 128 k-points, bands at 227 k-points): 13 s on 16 vCPUs (AMD EPYC).", "r²SCAN single point with band energies, 2 runs (7 atoms, 128 k-points): 12 s (bands at 29 k-points) and 12 s (bands at 15 k-points) on 4 vCPUs (AMD EPYC).", "r²SCAN+SOC single point with band energies, 3 runs (7 atoms, 120 k-points): from 26 s (bands at 64 k-points) to 48 s (bands at 212 k-points) on 16 vCPUs (Intel Xeon), summing to 1.9 min.", "BoltzTraP2, band interpolation and Boltzmann transport (7 atoms, 6 bands, 491 irreducible k-points): 5 s on 4 vCPUs (AMD EPYC).", "BoltzTraP2, band interpolation and search for valleys (7 atoms, 6 bands, 491 irreducible k-points): 4 s on 4 vCPUs (AMD EPYC).", "Together these used 38 vCPU-minutes."]}}